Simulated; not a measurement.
{"formula": "Bi6MgNb3O18", "space_group": "P1", "property": "relaxed structure and formation energy", "method": {"name": "r²SCAN", "program": "dft", "known_error": "On oxides and halides in our tests, it missed measured formation enthalpies by 0.07 eV per atom and volumes by 1% on average. Its competing phases and elements may have used any of our builds. Put on one zero, their energies agreed within 0.13 meV per atom in nine of ten, but about one magnetic run in fifty ended in another state."}, "notes": ["A learned potential took the relaxation's first steps, and DFT finished it. No distortion of lower symmetry was looked for, except any that an order of spins or orbitals brings, so the crystal may be unstable against one.", "The values with spin–orbit coupling rest on a further run, with no atom moved and the spins started along c. All the others leave it out. In our tests on four compounds of Pb, formation energies lay 0.12 eV per atom below measured enthalpies on average without the coupling, and 0.03 below with it.", "The hull is built from a list of measured and predicted phases of these elements, in the same method. Most of those were relaxed by a learned potential and then loosely by DFT, which in a few left the potential's cell as it was.", "In our tests the cohesive energies of 22 transition metals missed by 0.4 eV per atom on average, and a compound carries its elements' errors in proportion.", "Without spin–orbit coupling, which lowers free atoms of Tl, Pb, Bi and Po, the cohesive energy is too high.", "A label such as Bi1 counts that element's sites, in the structure's order.", "Our list of phases has no other structure of this formula, so none was compared.", "r²SCAN can choose the wrong magnetic order, or give one to a crystal that really has none."], "caution": "Some of these results are doubtful; see the notes after them.", "structure": {"cell": {"a": 5.419, "b": 5.507, "c": 13.266, "alpha": 90.53, "beta": 101.63, "gamma": 89.78}, "sites": [["Bi", "1a", 0, 0, 0], ["Bi", "1a", 0.0309, 0.5197, 0.196], ["Bi", "1a", 0.2471, 0.5107, 0.623], ["Bi", "1a", 0.4319, 0.4578, 0.9973], ["Bi", "1a", 0.5773, 0.9964, 0.1995], ["Bi", "1a", 0.7494, 0.0205, 0.6192], ["Mg", "1a", 0.332, 0.072, 0.7781], ["Nb", "1a", 0.1611, 0.0618, 0.434], ["Nb", "1a", 0.6564, 0.5651, 0.4313], ["Nb", "1a", 0.8243, 0.5766, 0.7821], ["O", "1a", 0.0106, 0.3143, 0.7251], ["O", "1a", 0.0915, 0.7856, 0.7218], ["O", "1a", 0.2338, 0.2763, 0.103], ["O", "1a", 0.2595, 0.7697, 0.1037], ["O", "1a", 0.3262, 0.0966, 0.9266], ["O", "1a", 0.3262, 0.1236, 0.6029], ["O", "1a", 0.3715, 0.3675, 0.4244], ["O", "1a", 0.4616, 0.8784, 0.4325], ["O", "1a", 0.5168, 0.4064, 0.7727], ["O", "1a", 0.6661, 0.8966, 0.7709], ["O", "1a", 0.6373, 0.6094, 0.6006], ["O", "1a", 0.6685, 0.5882, 0.2958], ["O", "1a", 0.7396, 0.2764, 0.1077], ["O", "1a", 0.7705, 0.7749, 0.1086], ["O", "1a", 0.9125, 0.3148, 0.479], ["O", "1a", 0.977, 0.8007, 0.4851], ["O", "1a", 0.968, 0.5688, 0.9189], ["O", "1a", 1.0097, 0.055, 0.2988]], "relaxed_in": "r²SCAN", "before_relaxation": {"source": "a guess, made by putting other elements into another crystal's structure, and relaxing or resizing it with learned potentials", "space_group": "P1", "cell": {"a": 5.471, "b": 5.564, "c": 13.14, "alpha": 90.25, "beta": 101.83, "gamma": 90.21}, "sites": [["Bi", "1a", 0, 0, 0], ["Bi", "1a", 0.0183, 0.5111, 0.1994], ["Bi", "1a", 0.2439, 0.5184, 0.6194], ["Bi", "1a", 0.4209, 0.4651, 0.9969], ["Bi", "1a", 0.5805, 0.9924, 0.2029], ["Bi", "1a", 0.7445, 0.0225, 0.6205], ["Mg", "1a", 0.3218, 0.0765, 0.7749], ["Nb", "1a", 0.1584, 0.0631, 0.4327], ["Nb", "1a", 0.6537, 0.5637, 0.4328], ["Nb", "1a", 0.8246, 0.5835, 0.7783], ["O", "1a", 0.0049, 0.3208, 0.7237], ["O", "1a", 0.0752, 0.7988, 0.724], ["O", "1a", 0.2186, 0.2842, 0.1013], ["O", "1a", 0.2642, 0.7749, 0.1013], ["O", "1a", 0.3188, 0.1073, 0.9257], ["O", "1a", 0.3219, 0.1233, 0.5953], ["O", "1a", 0.3639, 0.3778, 0.4197], ["O", "1a", 0.4368, 0.8794, 0.4202], ["O", "1a", 0.5162, 0.409, 0.7673], ["O", "1a", 0.6429, 0.8941, 0.7666], ["O", "1a", 0.6482, 0.6226, 0.5935], ["O", "1a", 0.6704, 0.6029, 0.2936], ["O", "1a", 0.7246, 0.2854, 0.1069], ["O", "1a", 0.7781, 0.7848, 0.1103], ["O", "1a", 0.9028, 0.3254, 0.4761], ["O", "1a", 0.9527, 0.8241, 0.4761], ["O", "1a", 0.9652, 0.5775, 0.9173], ["O", "1a", 0.9996, 0.0946, 0.2942]]}}, "values": {"formation_energy_eV_per_atom": -2.022, "energy_above_hull_meV_per_atom": 24, "cohesive_energy_eV_per_atom": 5.09, "band_gap_eV": 0.28, "gap_is_direct": false, "least_direct_gap_eV": 0.39, "density_g_per_cm3": 7.9, "volume_Å3_per_atom": 13.85, "magnetic_order": "ferromagnetic", "kind_of_order_is_decided_in_this_method": false, "net_moment_μB_per_formula_unit": 1.0, "formation_energy_with_spin_orbit_eV_per_atom": -1.921, "band_gap_with_spin_orbit_eV": 0.36, "dimensions_of_bonding": 3, "is_polar": true, "nearest_neighbours_Å": {"Nb–O": 1.82, "Mg–O": 1.98, "Bi–O": 2.12}, "neighbours": {"Bi1 and Bi5": "6 O at 2.12 to 2.67 Å", "Bi2": "6 O (5 at 2.16 to 2.60 and 1 at 2.92 Å) [2 more O at 3.25 to 3.33 Å]", "Bi3": "8 O at 2.20 to 2.95 Å [1 more O at 3.30 Å]", "Bi4": "6 O (3 at 2.18 to 2.23 and 3 at 2.51 to 2.74 Å) [1 more O at 3.11 Å]", "Bi6": "8 O at 2.26 to 2.76 Å [2 more O at 3.23 to 3.30 Å]", "Mg": "6 O at 1.98 to 2.34 Å [MgO₆ octahedron, uneven bonds, angles 76 to 105°]", "Nb1 and Nb2": "6 O at 1.82 to 2.28 Å [NbO₆ octahedron, uneven bonds, angles 77 to 102°]", "Nb3": "6 O (5 at 1.83 to 2.13 and 1 at 2.42 Å) [NbO₆ octahedron, uneven bonds, angles 76 to 104°]", "O1 and O2": "1 Nb at 1.99 to 2.13 Å, 1 Mg at 2.08 to 2.19 Å and 2 Bi at 2.26 to 2.44 Å", "O3": "4 Bi (3 at 2.18 to 2.25 and 1 at 2.56 Å)", "O4": "4 Bi at 2.17 to 2.51 Å", "O5": "1 Mg at 1.98 Å and 2 Bi at 2.22 and 2.25 Å", "O6": "2 Bi at 2.20 and 2.33 Å, 1 Nb at 2.26 Å and 1 Mg at 2.34 Å", "O7 and O8": "2 Nb at 1.88 to 2.06 Å (153 to 159° apart) and 1 Bi at 2.76 to 2.95 Å", "O9 and O10": "1 Nb at 1.90 to 1.95 Å, 1 Mg at 2.07 to 2.11 Å and 1 Bi at 2.26 to 2.29 Å", "O11": "2 Bi at 2.26 and 2.34 Å and 2 Nb at 2.28 and 2.42 Å", "O12 and O17": "1 Nb at 1.82 to 1.83 Å and 2 Bi at 2.59 to 2.60 Å", "O13": "4 Bi (3 at 2.21 to 2.26 and 1 at 2.67 Å)", "O14": "4 Bi (2 at 2.12 to 2.16, 1 at 2.43 and 1 at 2.74 Å, the nearest two 114° apart)", "O15 and O16": "2 Nb at 1.96 to 2.17 Å (139 to 145° apart) and 2 Bi at 2.59 to 2.76 Å", "O18": "1 Nb at 1.82 Å and 2 Bi at 2.47 and 2.92 Å"}, "shortest_distances_of_other_pairs_Å": {"Bi–Mg": 3.16, "Bi–Nb": 3.25, "Bi–Bi": 3.45, "Mg–Nb": 3.8, "Nb–Nb": 3.83}, "lowest_mixture_of_other_formulas": [{"formula": "Bi4Nb2O11", "space_group": "P-1", "share_of_atoms": 0.455, "formation_energy_eV_per_atom": -2.01, "structure_is_by_analogy": true}, {"formula": "BiNbO4", "space_group": "Pnna", "share_of_atoms": 0.214, "formation_energy_eV_per_atom": -2.304, "structure_is_from": "the Materials Project"}, {"formula": "Bi4O7", "space_group": "P-1", "share_of_atoms": 0.196, "formation_energy_eV_per_atom": -1.197, "structure_is_from": "the Materials Project"}, {"formula": "Mg4Nb2O9", "space_group": "P-3c1", "share_of_atoms": 0.134, "formation_energy_eV_per_atom": -3.001, "structure_is_from": "the Materials Project"}], "energy_above_that_mixture_meV_per_atom": 24}, "notes_on_the_results": {"notes": ["Through its 6 to 8 O, each Bi shares faces with 0 to 1 Mg and 0 to 2 Nb, edges with 2 to 6 Bi, 0 to 2 Mg and 0 to 4 Nb, and corners with 2 Bi, 0 to 1 Mg and 1 to 2 Nb. Through its 6 O, Mg shares a face with 1 Bi, edges with 2 Bi, and corners with 3 Bi and 5 Nb. Through its 6 O, Nb1 shares a face with 1 Bi, edges with 2 Bi, and corners with 3 Bi, 1 Mg and 4 Nb (Nb–O–Nb 139 to 159°). Through its 6 O, Nb2 shares a face with 1 Bi, edges with 2 Bi, and corners with 3 Bi and 5 Nb (Nb–O–Nb 139 to 159°). Through its 6 O, Nb3 shares a face with 1 Bi, edges with 2 Bi, and corners with 3 Bi, 4 Mg and 1 Nb (Nb–O–Nb 151°).", "The formation energy is relative to rhombohedral Bi, hcp Mg, bcc Nb and O₂ molecules.", "The magnetic order is undecided, since the lowest states are too close to rank with confidence.", "The band gap is indirect, from the zone-boundary point k = (0.5, 0.5, −0.5) to the zone-boundary point k = (0, 0, 0.5). Both edges of the gap belong to the minority spin. The least direct gap within one spin lies at the zone-boundary point k = (0.5, 0.5, −0.5). Here k is in the reciprocal axes of the conventional cell.", "Spin–orbit coupling changes the gap by at most a third, and on average narrows the direct gaps by under a third of the least one, so the bands are taken not to be inverted by it.", "In r²SCAN, a gap as narrow as this crystal's is often half the real one, or less."]}, "run_times": {"relaxation_and_ground_state": ["The learned potential PET-MAD, first guess at the structure, which DFT may not use (28 atoms): 13 s on 4 vCPUs (Intel Xeon).", "r²SCAN single point, 40 runs: from 8 s (28 atoms, 36 k-points, light settings) to 99 s (28 atoms, 120 k-points, spin-polarised) on 16 vCPUs (AMD EPYC), summing to 28 min.", "r²SCAN relaxation (28 atoms, 112 k-points, spin-polarised, 12 steps): 5.1 min on 16 vCPUs (AMD EPYC).", "r²SCAN single point with band energies, 3 runs (28 atoms, spin-polarised): from 43 s (36 k-points, bands at 17 k-points) to 3.2 min (120 k-points, bands at 184 k-points) on 16 vCPUs (AMD EPYC), summing to 5.8 min.", "r²SCAN+SOC single point with band energies (28 atoms, 36 k-points, bands at 17 k-points): 6.5 min on 16 vCPUs (AMD EPYC).", "r²SCAN+SOC single point with band energies (28 atoms, 36 k-points, with a search for the band edges over many further k-points): 2.0 min on 16 vCPUs (AMD EPYC).", "Together these used 13 vCPU-hours."]}}